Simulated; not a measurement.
{"formula": "Mn2Au3Al", "space_group": "Cmmm", "property": "Bader charges", "method": {"name": "r²SCAN, with Bader's analysis of the density", "program": "our DFT code", "known_error": "In our tests on over 100 crystals, our DFT code's and VASP's mean charges of an element differed by 0.01 e in the median, and by about 0.3 e at most, in perchlorates, where our DFT code's match a calculation with all the electrons."}, "notes": ["Sites are numbered by element in the order of the structure's list, and are given only where an element's atoms differ by 0.05 e or more.", "A Bader charge is not an oxidation state: in a salt it's usually smaller, and in an alloy it also counts how the atoms share the space.", "Our own script averages the atoms' charges, and gives any maximum of the density on a bond between two like atoms of a non-metal or metalloid to those atoms.", "Electrons between the atoms, as in an electride, count as an atom's unless the density has a maximum there.", "The values leave out spin–orbit coupling.", "The remaining notes are on the crystal's structure and ground state.", "r²SCAN can give a metal moments that are too large, or that the real one lacks, and can choose the wrong order.", "r²SCAN's large moments on Mn made several metals' volumes over 5% too large in our tests."], "caution": "The crystal's structure or ground state is in some doubt; see the notes after the results.", "structure": {"cell": {"a": 4.443, "b": 13.379, "c": 6.58}, "sites": [["Mn", "2a", 0, 0, 0], ["Mn", "2d", 0, 0, 0.5], ["Mn", "4i", 0, 0.3338, 0], ["Au", "4l", 0, 0.5, 0.2518], ["Au", "8n", 0, 0.1703, 0.2621], ["Al", "4j", 0, 0.3385, 0.5]], "relaxed_in": "r²SCAN", "starting_structure": "a calculated one from the Alexandria database"}, "values": {"mean_charges_e": {"Mn": 0.96, "Au": -1.25, "Al": 1.83}, "charges_of_unlike_sites_e": {"Au1": -1.21, "Au2": -1.27}, "mean_basin_volumes_Å3": {"Mn": 11.4, "Au": 22.7, "Al": 7.0}}, "ground_state": {"method": "r²SCAN", "program": "our DFT code", "energy_above_hull_meV_per_atom": 22, "magnetic_order": "antiferromagnetic", "kind_of_order_is_decided_in_this_method": false}, "notes_on_the_results": {"notes": ["The remaining notes are on the crystal's structure and ground state.", "The magnetic order is undecided, since the lowest states are too close to rank with confidence.", "In its magnetic order, a distortion strains the crystal by up to 2.4% and shifts atoms by up to 0.03 Å, which is averaged out in the structure that is given."]}, "run_times": {"this_property": ["Our DFT code, r²SCAN single point with Bader charges (24 atoms, 240 k-points, spin-polarised): 1.7 min on 16 vCPUs (AMD EPYC)."]}}